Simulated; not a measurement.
{"formula": "LaCo6As4", "space_group": "P-6m2", "property": "relaxed structure and formation energy", "method": {"name": "r²SCAN", "program": "dft", "known_error": "On magnetic metals in our tests, it missed measured formation enthalpies by 0.08 eV per atom and volumes by 2% on average. Its competing phases and elements may have used any of our builds. Put on one zero, their energies agreed within 0.13 meV per atom in nine of ten, but about one magnetic run in fifty ended in another state."}, "notes": ["A learned potential took the relaxation's first steps, and DFT finished it. No distortion of lower symmetry was looked for, except any that an order of spins or orbitals brings, so the crystal may be unstable against one.", "The hull is built from a list of measured and predicted phases of these elements, in the same method. Most of those were relaxed by a learned potential and then loosely by DFT, which in a few left the potential's cell as it was.", "In our tests the cohesive energies of 22 transition metals missed by 0.4 eV per atom on average, and a compound carries its elements' errors in proportion.", "The states at the Fermi level are averaged over about 0.1 eV.", "A label such as Co1 counts that element's sites, in the structure's order.", "Our list of phases has no other structure of this formula, so none was compared.", "r²SCAN puts the magnetic metals Cr, Fe and Co too low in energy beside many of their compounds, so one that has been made can seem unstable, most of all where that element is among its competing phases. In our tests, the formation energies of CoSb, Co₂P, Zr₂Co, HfCo₂, FeGe, FeSi and Cr₃Si lay about 0.1 to 0.2 eV per atom above measured ones, but those of Pt's alloys with Cr or Fe (CrPt₃, FePt, FePt₃ and Fe₃Pt) lay about as far below.", "r²SCAN can give a metal moments that are too large, or that the real one lacks, and can choose the wrong order."], "caution": "Some of these results are doubtful; see the notes after them.", "structure": {"cell": {"a": 6.824, "c": 3.838}, "sites": [["La", "1a", 0, 0, 0], ["Co", "3j", 0.5375, 0.4625, 0], ["Co", "3k", 0.2086, 0.7914, 0.5], ["As", "1c", "1/3", "2/3", 0], ["As", "3k", 0.8097, 0.1903, 0.5]], "relaxed_in": "r²SCAN", "before_relaxation": {"source": "a calculated one from the Alexandria database", "space_group": "P-6m2", "cell": {"a": 6.851, "c": 3.75}, "sites": [["La", "1a", 0, 0, 0], ["Co", "3j", 0.5354, 0.4646, 0], ["Co", "3k", 0.2054, 0.7946, 0.5], ["As", "1c", "1/3", "2/3", 0], ["As", "3k", 0.8071, 0.1929, 0.5]]}}, "values": {"formation_energy_eV_per_atom": -0.319, "energy_above_hull_meV_per_atom": 129, "cohesive_energy_eV_per_atom": 4.3, "band_gap_eV": 0.0, "states_at_fermi_level_per_eV_per_atom": 0.54, "unenhanced_sommerfeld_coefficient_mJ_per_K2_per_mol_of_atoms": 1.27, "density_g_per_cm3": 8.5, "volume_Å3_per_atom": 14.07, "magnetic_order": "antiferromagnetic", "kind_of_order_is_decided_in_this_method": true, "net_moment_μB_per_formula_unit": 0.0, "dimensions_of_bonding": 3, "is_polar": false, "nearest_neighbours_Å": {"Co–As": 2.36, "La–As": 2.96}, "neighbours": {"La": "6 As at 2.96 Å, 12 Co (6 at 3.12 and 6 at 3.44 Å) and 2 La at 3.84 Å [LaAs₆ trigonal prism; 3 more As at 3.94 Å]", "Co1": "5 As (1 at 2.41 and 4 at 2.51 Å), 6 Co (2 at 2.64 and 4 at 2.85 Å) and 2 La at 3.44 Å", "Co2": "4 As (2 at 2.36 and 2 at 2.42 Å), 6 Co (2 at 2.55 and 4 at 2.85 Å) and 2 La at 3.12 Å [CoAs₄ tetrahedron]", "As1": "9 Co (3 at 2.41 and 6 at 2.42 Å)", "As2": "6 Co (2 at 2.36 and 4 at 2.51 Å) and 2 La at 2.96 Å"}, "lowest_mixture_of_other_formulas": [{"formula": "CoAs2", "space_group": "P2_1/c", "share_of_atoms": 0.409, "formation_energy_eV_per_atom": -0.277, "structure_is_from": "the Materials Project"}, {"formula": "Co", "share_of_atoms": 0.409}, {"formula": "LaAs", "space_group": "Fm-3m", "share_of_atoms": 0.182, "formation_energy_eV_per_atom": -1.838, "structure_is_from": "the Materials Project"}], "energy_above_that_mixture_meV_per_atom": 129}, "notes_on_the_results": {"notes": ["Through its 6 As, La shares faces with 2 La, edges with 12 Co, and corners with 12 Co. Through its 5 As, Co1 shares edges with 2 La and 8 Co, and corners with 4 La and 12 Co (Co–As–Co 120 to 137°). Through its 4 As, Co2 shares edges with 2 La and 6 Co, and corners with 14 Co (Co–As–Co 105 to 145°).", "The formation energy is relative to double hcp La, ferromagnetic fcc Co (lower in r²SCAN than its usual form) and black As (not its usual form).", "In its magnetic order, a distortion shifts atoms by up to 0.02 Å, which is averaged out in the structure that is given."]}, "run_times": {"relaxation_and_ground_state": ["The learned potential PET-OMat, first guess at the structure, which DFT may not use (11 atoms): 8 s on 4 vCPUs (Intel Xeon).", "r²SCAN single point, 12 runs (11 atoms): from 11 s (225 k-points, light settings) to 3.8 min (225 k-points, spin-polarised, light settings) on 4 vCPUs (AMD EPYC), summing to 9.7 min.", "r²SCAN single point, 10 runs (spin-polarised): from 13 s (22 atoms, 5×5×5 k-mesh, light settings) to 96 s (44 atoms, 108 k-points, light settings) on 16 vCPUs (AMD EPYC), summing to 7.2 min.", "r²SCAN relaxation, 4 runs (spin-polarised): from 31 s (11 atoms, 360 k-points, 7 steps) to 60 s (22 atoms, 180 k-points, 7 steps) on 16 vCPUs (AMD EPYC), summing to 3.1 min.", "r²SCAN single point (11 atoms, 225 k-points, spin-polarised, light settings): 2.1 min on 4 vCPUs (AMD EPYC).", "r²SCAN single point with band energies (22 atoms, 416 k-points, bands at 150 k-points, spin-polarised): 2.5 min on 16 vCPUs (AMD EPYC).", "Together these used 4.2 vCPU-hours."]}}